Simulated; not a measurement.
{"formula": "AgFeSi2O6", "space_group": "C2/c", "property": "effective masses", "method": {"name": "r²SCAN+U without spin–orbit coupling or phonons, as the bare bands' conductivity masses, averaged over each edge's carriers at 300 K", "program": "The DFT code and BoltzTraP2 26.3.1"}, "notes": ["A carrier's mass is the harmonic mean over directions.", "The distance to the next band is the least at one k-point, among the states within 0.1 eV of the edge.", "The moments are held in their order, which a real crystal may have lost at 300 K. Another order, even of nearly the same energy, can halve or double a heavy mass.", "Values are capped at 50 mₑ. A heavier mass is only rough, and the interpolation's noise can make it far too light.", "These masses can depend strongly on the U, and with the same U two codes differed by a quarter in one of our tests. Real carriers in such a crystal may hop as small polarons, which are left out.", "The remaining notes are on the crystal's structure and ground state.", "In our tests on oxides, the gap in r²SCAN with a U missed measured ones by 0.5 eV on average, and was about as often too wide as too narrow.", "r²SCAN+U can choose the wrong magnetic order, or give one to a crystal that really has none."], "caution": "Some of these results are doubtful; see the notes after them.", "structure": {"cell": {"a": 9.736, "b": 8.952, "c": 5.335, "beta": 106.89}, "sites": [["Ag", "4e", 0, 0.2037, 0.25], ["Fe", "4e", 0, 0.6055, 0.25], ["Si", "8f", 0.211, 0.0874, 0.7742], ["O", "8f", 0.1143, 0.429, 0.132], ["O", "8f", 0.1509, 0.0069, 0.9981], ["O", "8f", 0.1456, 0.2527, 0.7164]], "relaxed_in": "r²SCAN+U (U = 2.5 eV on Fe)", "starting_structure": "a calculated one from the Open Quantum Materials Database"}, "values": {"electron_mass_mₑ": "over 50", "electron_masses_by_direction_mₑ": {"at 6° from the normal to the bc plane": 31, "at 6° from c": "over 50", "along b": "over 50"}, "electron_density_of_states_mass_mₑ": 21, "effective_density_of_conduction_states_at_300_K_per_cm3": 2.4e+21, "distance_to_the_next_conduction_band_of_its_spin_eV": 0.0, "hole_mass_mₑ": 7.9, "hole_masses_by_direction_mₑ": {"at 22° from the normal to the ab plane": 3.1, "at 2° from [10−1]": 18, "along b": "over 50"}, "hole_density_of_states_mass_mₑ": 12, "effective_density_of_valence_states_at_300_K_per_cm3": 1.1e+21, "distance_to_the_next_valence_band_of_its_spin_eV": 0.0}, "ground_state": {"method": "r²SCAN+U", "program": "dft", "energy_above_hull_meV_per_atom": 32, "magnetic_order": "antiferromagnetic"}, "notes_on_the_results": {"notes": ["Electrons: 30.8 mₑ at 6° from the normal to the bc plane, 79 at 6° from c and 670 along b, with a harmonic mean of 64. Their density-of-states mass, with all bands and valleys, is 20.9 mₑ. At the edge's own wavevector, the next band of its spin lies 0.07 eV higher. Among the states within 0.1 eV of the edge, that vertical distance falls to zero.", "Holes: 3.15 mₑ at 22° from the normal to the ab plane, 18.1 at 2° from [10−1] and 130 along b, with a harmonic mean of 7.90. Their density-of-states mass, with all bands and valleys, is 12.1 mₑ. At the edge's own wavevector, the next band of its spin lies 0.05 eV lower. Among the states within 0.1 eV of the edge, that vertical distance falls to zero.", "The magnetic cell is twice as large as the crystal's primitive cell. That folds the bands, so the next band can be the same one, brought from another wavevector."], "on_the_method": {"known_error": "We have no test on magnets or on bands as narrow as its electrons' and holes', whose masses depend strongly on the functional and the U, and whose real carriers often hop as small polarons."}}, "run_times": {"this_property": ["r²SCAN+U single point with band energies, 7 runs (40 atoms, 84 k-points, spin-polarised): from 48 s (bands at 48 k-points) to 4.8 min (bands at 281 k-points) on 16 vCPUs, summing to 13 min.", "BoltzTraP2, band interpolation and Boltzmann transport (40 atoms, 30 bands, 529 irreducible k-points): 10 s on 4 vCPUs (AMD EPYC).", "Together these used 3.6 vCPU-hours."]}}